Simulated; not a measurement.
{"formula": "NiVF6", "space_group": "P-1", "property": "vacancy", "of": {"defect": "F vacancy", "site": ["F", "2i", 0.4791, 0.3783, 0.2542], "charge": 0}, "method": {"name": "r²SCAN+U (U = 2.4 eV on Ni and 1 eV on V) supercell, relaxed in a fixed cell", "program": "dft", "known_error": ""}, "notes": ["It is in an antiferromagnetic supercell of 96 atoms that repeats every 10.0 Å.", "With a U, the energy of elemental F has a shift that is fitted to measured formation enthalpies.", "In the compound the chemical potential of F is at most its element's, and wherever it is lower, the vacancy costs less by as much.", "Only the neutral defect was calculated, though in a crystal with a gap a charged one may cost less.", "An element's sites are numbered in the order in which the structure lists them.", "The remaining notes are on the crystal's structure and ground state.", "The crystal's structure is within 0.1 Å of space group R-3.", "In our tests on five chlorides and bromides, the gap in r²SCAN with a U was up to 1.5 eV too narrow. We have tested no fluoride, whose gap may be several eV too narrow.", "r²SCAN+U can choose the wrong magnetic order, or give one to a crystal that really has none.", "With a U, an order of the d orbitals can distort a crystal far more than it really does."], "caution": "Some of these results are doubtful; see the notes after them.", "structure": {"cell": {"a": 4.961, "b": 4.977, "c": 5.298, "alpha": 89.74, "beta": 62.12, "gamma": 60.35}, "sites": [["Ni", "1a", 0, 0, 0], ["V", "1g", 0, 0.5, 0.5], ["F", "2i", 0.1201, 0.141, 0.2649], ["F", "2i", 0.1266, 0.2608, 0.7432], ["F", "2i", 0.4791, 0.3783, 0.2542]], "relaxed_in": "r²SCAN+U (U = 2.4 eV on Ni and 1 eV on V)", "starting_structure": "a calculated one, made by putting other elements into a structure from the Materials Project or the Crystallography Open Database and relaxing it with the learned potential PET-OMat"}, "values": {"formation_energy_with_its_atom_put_in_its_element_eV": 3.97, "element_as": "F₂'s fitted energy", "change_of_net_moment_muB": 1.0}, "ground_state": {"method": "r²SCAN+U", "program": "dft", "energy_above_hull_meV_per_atom": 0, "magnetic_order": "antiferromagnetic"}, "notes_on_the_results": {"notes": ["Those differ slightly, which adds to the error of any difference between the runs, and can by itself fail a check.", "Of the sites that DFT relaxed, the cheapest is F3.", "Relaxing moves the nearest atoms: 1 V by 0.17 Å outwards; 1 Ni by 0.21 Å outwards.", "The crystal's gap in r²SCAN+U is 1.42 eV, and the vacancy leaves 2.0 electrons in it, about 1.1 eV above the valence band.", "Taken as a simple anion's, the vacancy frees one electron. A U can hold it on single atoms, so relaxations were started with it on chosen atoms, and with none chosen. In the lowest, it goes mainly to 1 V at 1.8 Å from the empty site. The moment within that atom's sphere is 1.5 μB, against 0.8 in the crystal. Every start ended in that state. Other placements may be lower.", "A learned potential (PET-OMat) gave DFT its first guesses, and found no other low minimum by pushing the atoms around this vacancy. Also relaxed: F1, 0.01 eV higher (its largest move is F's 0.24 Å and its highest filled level lies about 1.1 eV above the valence band); F2, 0.02 eV higher (its largest move is Ni's 0.22 Å and its highest filled level lies about 1.1 eV above the valence band).", "The remaining notes are on the crystal's structure and ground state.", "The crystal's relaxation began in space group R-3 with 8 atoms in the primitive cell, and didn't keep that symmetry."]}, "run_times": {"this_property": ["The learned potential PET-OMat, relaxations of a supercell with a vacancy (95 atoms, 3 defect positions): 1.8 min on 16 vCPUs (AMD EPYC).", "r²SCAN+U single point, 6 runs (spin-polarised): from 14 s (16 atoms, 108 k-points) to 3.5 min (95 atoms, 6 k-points) on 16 vCPUs, summing to 10 min.", "r²SCAN+U single point (16 atoms, 36 k-points, spin-polarised): 19 s on 4 vCPUs (Intel Xeon).", "r²SCAN+U relaxation in a fixed cell, 10 runs (6 k-points, spin-polarised): from 72 s (96 atoms, 5 steps) to 11 min (95 atoms, 19 steps) on 16 vCPUs, summing to 49 min.", "r²SCAN+U single point, with its SCF unconverged (95 atoms, 6 k-points, spin-polarised): 11 min on 16 vCPUs (Intel Xeon).", "r²SCAN+U single point (95 atoms, 6 k-points, spin-polarised): 13 min on 32 vCPUs (Intel Xeon).", "Together these used 26 vCPU-hours.", "Its runs, timed or not, include those on the perfect crystal, but not any shared ones behind its element's energy."]}}